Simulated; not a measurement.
{"material": "amorphous Mg₀.₆Si₀.₄O₁.₀₂N₀.₂₅ on GaN", "family": "amorphous insulators on GaN and silicon carbide", "design": {"channel": "GaN", "host": "Mg", "guest": "Si", "share": 0.4, "nitrogen": 0.2}, "what": "one periodic stack of amorphous Mg₀.₆Si₀.₄O₁.₀₂N₀.₂₅ and GaN(0001), with two interfaces", "formula": "Ga120Mg36H18N138O66Si24", "method": "Quenched from the melt with the learned potential PET-MAD, and partly relaxed in r²SCAN with the channel's inner planes held. The barriers use this stack's line-up, HSE06 edges for the channel, and dielectric-dependent PBE0 edges for the vibrating glass. The channel is two mirrored halves, whose backs are capped with hydrogen and face each other across a gap.", "check_against_measurements": {"summary": "Barriers for holes were compared with 18 photoemission values from three groups, mostly of simple oxides on GaN. A change of insulator within one group's values was 0.63 eV off, against 1.03 eV for predicting no change, but among the metal oxides alone it was hardly better than predicting no change. Barriers for electrons failed the same check (1.6 eV off, no better than no change), and oxynitrides, the interface's own dipole and the other properties are unchecked.", "properties": {"barrier for holes": {"bar": "missed, with an error in a change of 0.63 eV, where 0.5 was allowed and predicting no change gives 1.03", "least_change_taken_as_resolved": "0.65 eV"}}, "failed": {"barrier for electrons": "an error in a change of 1.63 eV, against a bar of 0.50 and 1.60 for predicting no change"}}, "known_limit": "Against 12 measured cases on GaN and SiC, ten of this method's conduction edges were within about 0.8 eV, as often high as low. MgO's was about 3 eV too low, and that of an oxide of Al and Ti 1.5 eV too high. So a change in the barrier for electrons between insulators was no better than predicting none.", "caveats": ["By our own rule, a cell is partly crystallised if its cations' strongest Bragg peak is over half a perfect crystal's. Glassy ones have 0.15 to 0.4 of it, and some lie between.", "The hybrid's gaps of these glasses can miss those of real films by about 2 eV either way. Silica's is 9.9 eV against a measured 8.9 (Afanas'ev and Stesmans, 2000), and MgO's barriers on GaN are 2.3 eV for holes and 0.1 for electrons, against a measured 1.2 and 2.8 (Supardan and colleagues, 2019)."], "why_null": "On GaN, this method put the conduction edge about 3 eV too low for MgO, and 1.5 eV too high for an oxide of Al and Ti, so it gives no barrier for electrons for insulators like those.", "against_photoemission": "This very pair wasn't compared. In the check's MgO on GaN, the insulator's conduction edge over the channel's valence edge is 2.91 eV below one group's measured value, and the barrier for holes is 1.12 eV above one group's measured value. Nitrogen moves the valence edge, and this design may miss by another amount.", "quench_ps": 14.1, "partly_crystallised": false, "strongest_bragg_peak_of_the_cations": 0.155, "barriers_ev": {"electrons": null, "holes": -0.102}, "r2scan_gap_at_one_k_point_ev": 0.455, "largest_force_left_ev_angstrom": 0.153, "structure_from_learned_potential": {"lattice_angstrom": [[9.567, 5.524, 0.0], [-9.567, 5.524, 0.0], [0.0, 0.0, 47.692]], "sites_fractional": [["Ga", 0.9983, 0.5017, 0.5892], ["Ga", 0.1659, 0.8398, 0.5907], ["Ga", 0.002, 0.0048, 0.5875], ["Ga", 0.1641, 0.3364, 0.59], ["Ga", 0.3325, 0.6684, 0.5809], ["Ga", 0.3282, 0.1667, 0.5884], ["Ga", 0.5006, 0.5103, 0.5872], ["Ga", 0.6713, 0.8424, 0.585], ["Ga", 0.4987, 0.0022, 0.5894], ["Ga", 0.6648, 0.335, 0.5893], ["Ga", 0.8297, 0.6698, 0.5862], ["Ga", 0.8364, 0.1745, 0.5895], ["N", 0.1661, 0.6726, 0.5761], ["N", 0.3323, 0.0019, 0.5752], ["N", 0.1666, 0.1723, 0.5747], ["N", 0.3316, 0.5011, 0.574], ["N", 0.5003, 0.8361, 0.5744], ["N", 0.4972, 0.3379, 0.5768], ["N", 0.6661, 0.6718, 0.5729], ["N", 0.838, 0.0093, 0.5743], ["N", 0.6665, 0.1695, 0.5755], ["N", 0.8308, 0.5022, 0.5752], ["N", 0.999, 0.8351, 0.5752], ["N", 0.0005, 0.3383, 0.5749], ["Ga", 0.1642, 0.6674, 0.5336], ["Ga", 0.3332, 0.0, 0.5343], ["Ga", 0.1669, 0.1678, 0.5339], ["Ga", 0.3326, 0.4979, 0.5329], ["Ga", 0.5014, 0.8355, 0.5327], ["Ga", 0.4998, 0.3334, 0.5345], ["Ga", 0.6667, 0.6669, 0.5326], ["Ga", 0.8353, 0.0027, 0.5335], ["Ga", 0.6672, 0.1672, 0.5344], ["Ga", 0.8327, 0.4995, 0.534], ["Ga", 0.0003, 0.8338, 0.5339], ["Ga", 1.0, 0.3334, 0.5342], ["N", 0.0, 0.5, 0.5204], ["N", 0.1667, 0.8333, 0.5204], ["N", 0.0, 0.0, 0.5204], ["N", 0.1667, 0.3333, 0.5204], ["N", 0.3333, 0.6667, 0.5204], ["N", 0.3333, 0.1667, 0.5204], ["N", 0.5, 0.5, 0.5204], ["N", 0.6667, 0.8333, 0.5204], ["N", 0.5, 0.0, 0.5204], ["N", 0.6667, 0.3333, 0.5204], ["N", 0.8333, 0.6667, 0.5204], ["N", 0.8333, 0.1667, 0.5204], ["Ga", 0.0, 0.5, 0.4794], ["Ga", 0.1667, 0.8333, 0.4794], ["Ga", 0.0, 0.0, 0.4794], ["Ga", 0.1667, 0.3333, 0.4794], ["Ga", 0.3333, 0.6667, 0.4794], ["Ga", 0.3333, 0.1667, 0.4794], ["Ga", 0.5, 0.5, 0.4794], ["Ga", 0.6667, 0.8333, 0.4794], ["Ga", 0.5, 0.0, 0.4794], ["Ga", 0.6667, 0.3333, 0.4794], ["Ga", 0.8333, 0.6667, 0.4794], ["Ga", 0.8333, 0.1667, 0.4794], ["N", 0.1667, 0.6667, 0.466], ["N", 0.3333, 1.0, 0.466], ["N", 0.1667, 0.1667, 0.466], ["N", 0.3333, 0.5, 0.466], ["N", 0.5, 0.8333, 0.466], ["N", 0.5, 0.3333, 0.466], ["N", 0.6667, 0.6667, 0.466], ["N", 0.8333, 1.0, 0.466], ["N", 0.6667, 0.1667, 0.466], ["N", 0.8333, 0.5, 0.466], ["N", 0.0, 0.8333, 0.466], ["N", 1.0, 0.3333, 0.466], ["Ga", 0.1667, 0.6667, 0.4249], ["Ga", 0.3333, 1.0, 0.4249], ["Ga", 0.1667, 0.1667, 0.4249], ["Ga", 0.3333, 0.5, 0.4249], ["Ga", 0.5, 0.8333, 0.4249], ["Ga", 0.5, 0.3333, 0.4249], ["Ga", 0.6667, 0.6667, 0.4249], ["Ga", 0.8333, 1.0, 0.4249], ["Ga", 0.6667, 0.1667, 0.4249], ["Ga", 0.8333, 0.5, 0.4249], ["Ga", 0.0, 0.8333, 0.4249], ["Ga", 1.0, 0.3333, 0.4249], ["N", 0.0, 0.5, 0.4115], ["N", 0.1667, 0.8333, 0.4115], ["N", 0.0, 0.0, 0.4115], ["N", 0.1667, 0.3333, 0.4115], ["N", 0.3333, 0.6667, 0.4115], ["N", 0.3333, 0.1667, 0.4115], ["N", 0.5, 0.5, 0.4115], ["N", 0.6667, 0.8333, 0.4115], ["N", 0.5, 0.0, 0.4115], ["N", 0.6667, 0.3333, 0.4115], ["N", 0.8333, 0.6667, 0.4115], ["N", 0.8333, 0.1667, 0.4115], ["Ga", 0.0, 0.5, 0.3705], ["Ga", 0.1667, 0.8333, 0.3705], ["Ga", 0.0, 0.0, 0.3705], ["Ga", 0.1667, 0.3333, 0.3705], ["Ga", 0.3333, 0.6667, 0.3705], ["Ga", 0.3333, 0.1667, 0.3705], ["Ga", 0.5, 0.5, 0.3705], ["Ga", 0.6667, 0.8333, 0.3705], ["Ga", 0.5, 0.0, 0.3705], ["Ga", 0.6667, 0.3333, 0.3705], ["Ga", 0.8333, 0.6667, 0.3705], ["Ga", 0.8333, 0.1667, 0.3705], ["N", 0.1667, 0.6667, 0.3571], ["N", 0.3333, 1.0, 0.3571], ["N", 0.1667, 0.1667, 0.3571], ["N", 0.3333, 0.5, 0.3571], ["N", 0.5, 0.8333, 0.3571], ["N", 0.5, 0.3333, 0.3571], ["N", 0.6667, 0.6667, 0.3571], ["N", 0.8333, 1.0, 0.3571], ["N", 0.6667, 0.1667, 0.3571], ["N", 0.8333, 0.5, 0.3571], ["N", 0.0, 0.8333, 0.3571], ["N", 1.0, 0.3333, 0.3571], ["H", 0.3333, 1.0, 0.3357], ["H", 0.1667, 0.1667, 0.3357], ["H", 0.3333, 0.5, 0.3357], ["H", 0.5, 0.8333, 0.3357], ["H", 0.6667, 0.6667, 0.3357], ["H", 0.6667, 0.1667, 0.3357], ["H", 0.8333, 0.5, 0.3357], ["H", 0.0, 0.8333, 0.3357], ["H", 1.0, 0.3333, 0.3357], ["Ga", 0.9989, 0.4905, 0.9988], ["Ga", 0.1647, 0.8258, 0.0077], ["Ga", 0.0002, 0.9952, 0.9982], ["Ga", 0.1634, 0.3337, 0.9992], ["Ga", 0.3343, 0.6649, 0.0017], ["Ga", 0.3337, 0.1596, 0.0013], ["Ga", 0.4983, 0.4979, 0.0027], ["Ga", 0.6674, 0.8281, 0.0013], ["Ga", 0.5026, 0.9977, 0.9982], ["Ga", 0.6689, 0.3301, 0.001], ["Ga", 0.8289, 0.6594, 0.0005], ["Ga", 0.8319, 0.1596, 0.9979], ["N", 0.1615, 0.6576, 0.0142], ["N", 0.3336, 0.9926, 0.0136], ["N", 0.1659, 0.1631, 0.0123], ["N", 0.3319, 0.4976, 0.0141], ["N", 0.5028, 0.8331, 0.0133], ["N", 0.4994, 0.3294, 0.0137], ["N", 0.6673, 0.6631, 0.0149], ["N", 0.8357, 0.9947, 0.0125], ["N", 0.6659, 0.1621, 0.0133], ["N", 0.837, 0.4984, 0.0129], ["N", 0.9972, 0.8279, 0.0125], ["N", 0.9946, 0.3266, 0.0136], ["Ga", 0.1655, 0.6632, 0.0557], ["Ga", 0.3358, 0.001, 0.0554], ["Ga", 0.1662, 0.1667, 0.0539], ["Ga", 0.3326, 0.499, 0.0549], ["Ga", 0.5009, 0.8342, 0.0545], ["Ga", 0.5006, 0.3331, 0.0549], ["Ga", 0.6668, 0.6666, 0.0554], ["Ga", 0.834, 0.0003, 0.054], ["Ga", 0.6673, 0.1659, 0.0542], ["Ga", 0.8344, 0.4997, 0.0544], ["Ga", 0.9977, 0.8334, 0.0551], ["Ga", 0.9988, 0.332, 0.0542], ["N", 0.0, 0.5, 0.0679], ["N", 0.1667, 0.8333, 0.0679], ["N", 0.0, 0.0, 0.0679], ["N", 0.1667, 0.3333, 0.0679], ["N", 0.3333, 0.6667, 0.0679], ["N", 0.3333, 0.1667, 0.0679], ["N", 0.5, 0.5, 0.0679], ["N", 0.6667, 0.8333, 0.0679], ["N", 0.5, 0.0, 0.0679], ["N", 0.6667, 0.3333, 0.0679], ["N", 0.8333, 0.6667, 0.0679], ["N", 0.8333, 0.1667, 0.0679], ["Ga", 0.0, 0.5, 0.1089], ["Ga", 0.1667, 0.8333, 0.1089], ["Ga", 0.0, 0.0, 0.1089], ["Ga", 0.1667, 0.3333, 0.1089], ["Ga", 0.3333, 0.6667, 0.1089], ["Ga", 0.3333, 0.1667, 0.1089], ["Ga", 0.5, 0.5, 0.1089], ["Ga", 0.6667, 0.8333, 0.1089], ["Ga", 0.5, 0.0, 0.1089], ["Ga", 0.6667, 0.3333, 0.1089], ["Ga", 0.8333, 0.6667, 0.1089], ["Ga", 0.8333, 0.1667, 0.1089], ["N", 0.1667, 0.6667, 0.1223], ["N", 0.3333, 1.0, 0.1223], ["N", 0.1667, 0.1667, 0.1223], ["N", 0.3333, 0.5, 0.1223], ["N", 0.5, 0.8333, 0.1223], ["N", 0.5, 0.3333, 0.1223], ["N", 0.6667, 0.6667, 0.1223], ["N", 0.8333, 1.0, 0.1223], ["N", 0.6667, 0.1667, 0.1223], ["N", 0.8333, 0.5, 0.1223], ["N", 0.0, 0.8333, 0.1223], ["N", 1.0, 0.3333, 0.1223], ["Ga", 0.1667, 0.6667, 0.1634], ["Ga", 0.3333, 1.0, 0.1634], ["Ga", 0.1667, 0.1667, 0.1634], ["Ga", 0.3333, 0.5, 0.1634], ["Ga", 0.5, 0.8333, 0.1634], ["Ga", 0.5, 0.3333, 0.1634], ["Ga", 0.6667, 0.6667, 0.1634], ["Ga", 0.8333, 1.0, 0.1634], ["Ga", 0.6667, 0.1667, 0.1634], ["Ga", 0.8333, 0.5, 0.1634], ["Ga", 0.0, 0.8333, 0.1634], ["Ga", 1.0, 0.3333, 0.1634], ["N", 0.0, 0.5, 0.1768], ["N", 0.1667, 0.8333, 0.1768], ["N", 0.0, 0.0, 0.1768], ["N", 0.1667, 0.3333, 0.1768], ["N", 0.3333, 0.6667, 0.1768], ["N", 0.3333, 0.1667, 0.1768], ["N", 0.5, 0.5, 0.1768], ["N", 0.6667, 0.8333, 0.1768], ["N", 0.5, 0.0, 0.1768], ["N", 0.6667, 0.3333, 0.1768], ["N", 0.8333, 0.6667, 0.1768], ["N", 0.8333, 0.1667, 0.1768], ["Ga", 0.0, 0.5, 0.2178], ["Ga", 0.1667, 0.8333, 0.2178], ["Ga", 0.0, 0.0, 0.2178], ["Ga", 0.1667, 0.3333, 0.2178], ["Ga", 0.3333, 0.6667, 0.2178], ["Ga", 0.3333, 0.1667, 0.2178], ["Ga", 0.5, 0.5, 0.2178], ["Ga", 0.6667, 0.8333, 0.2178], ["Ga", 0.5, 0.0, 0.2178], ["Ga", 0.6667, 0.3333, 0.2178], ["Ga", 0.8333, 0.6667, 0.2178], ["Ga", 0.8333, 0.1667, 0.2178], ["N", 0.1667, 0.6667, 0.2312], ["N", 0.3333, 1.0, 0.2312], ["N", 0.1667, 0.1667, 0.2312], ["N", 0.3333, 0.5, 0.2312], ["N", 0.5, 0.8333, 0.2312], ["N", 0.5, 0.3333, 0.2312], ["N", 0.6667, 0.6667, 0.2312], ["N", 0.8333, 1.0, 0.2312], ["N", 0.6667, 0.1667, 0.2312], ["N", 0.8333, 0.5, 0.2312], ["N", 0.0, 0.8333, 0.2312], ["N", 1.0, 0.3333, 0.2312], ["H", 0.3333, 1.0, 0.2526], ["H", 0.1667, 0.1667, 0.2526], ["H", 0.3333, 0.5, 0.2526], ["H", 0.5, 0.8333, 0.2526], ["H", 0.6667, 0.6667, 0.2526], ["H", 0.6667, 0.1667, 0.2526], ["H", 0.8333, 0.5, 0.2526], ["H", 0.0, 0.8333, 0.2526], ["H", 1.0, 0.3333, 0.2526], ["Mg", 0.8727, 0.1247, 0.9215], ["O", 0.9922, 0.7041, 0.8333], ["O", 0.5124, 0.5783, 0.6247], ["Si", 0.5559, 0.6208, 0.8395], ["O", 0.6843, 0.7304, 0.6693], ["O", 0.0309, 0.9909, 0.9593], ["O", 0.979, 0.7972, 0.914], ["Si", 0.5568, 0.206, 0.706], ["Mg", 0.0878, 0.4583, 0.8822], ["Si", 0.3068, 0.1754, 0.8975], ["O", 0.1897, 0.6185, 0.8546], ["Si", 0.8103, 0.4454, 0.8807], ["O", 0.2581, 0.7855, 0.6857], ["Mg", 0.1984, 0.1942, 0.949], ["N", 0.6365, 0.5714, 0.816], ["N", 0.7854, 0.3353, 0.8539], ["O", 0.6862, 0.0788, 0.912], ["Mg", 0.5177, 0.6779, 0.8909], ["Mg", 0.7904, 0.152, 0.7102], ["Mg", 0.8286, 0.5141, 0.6413], ["Si", 0.643, 0.8354, 0.6861], ["O", 0.1547, 0.0807, 0.9148], ["O", 0.3447, 0.1547, 0.9625], ["O", 0.8698, 0.342, 0.691], ["Mg", 0.2334, 0.155, 0.7989], ["Mg", 0.9935, 0.9224, 0.7749], ["N", 0.655, 0.1364, 0.8029], ["O", 0.1451, 0.9645, 0.7463], ["O", 0.1435, 0.2442, 0.7232], ["O", 0.2406, 0.8006, 0.925], ["O", 0.0207, 0.0134, 0.6269], ["Mg", 0.4746, 0.2552, 0.6504], ["Mg", 0.2599, 0.9533, 0.7752], ["Mg", 0.3912, 0.7147, 0.7856], ["Si", 0.8445, 0.4684, 0.7008], ["Si", 0.3673, 0.9954, 0.8672], ["O", 0.0844, 0.3873, 0.7574], ["O", 0.3454, 0.3287, 0.8185], ["N", 0.2266, 0.5217, 0.6775], ["Si", 0.8523, 0.5546, 0.7634], ["O", 0.5168, 0.5177, 0.7267], ["O", 0.7835, 0.6513, 0.6256], ["N", 0.5308, 0.1339, 0.6753], ["Mg", 0.8018, 0.5665, 0.8307], ["Si", 0.6684, 0.694, 0.6361], ["N", 0.3542, 0.65, 0.7257], ["Mg", 0.6705, 0.1624, 0.6438], ["Si", 0.2541, 0.5508, 0.8333], ["Mg", 0.619, 0.2256, 0.7674], ["O", 0.9962, 0.4751, 0.9584], ["O", 0.9527, 0.9025, 0.8562], ["Si", 0.6611, 0.6543, 0.9499], ["N", 0.3806, 0.8835, 0.8031], ["Mg", 0.8204, 0.9412, 0.8377], ["Si", 0.5061, 0.4048, 0.7036], ["Mg", 0.6776, 0.1908, 0.9419], ["Mg", 0.8589, 0.0196, 0.6439], ["O", 0.0783, 0.1496, 0.7767], ["Mg", 0.3556, 0.9988, 0.936], ["N", 0.4624, 0.4947, 0.866], ["N", 0.1455, 0.9933, 0.6766], ["O", 0.4574, 0.1098, 0.8418], ["N", 0.6513, 0.775, 0.8583], ["N", 0.1973, 0.8885, 0.8609], ["O", 0.8792, 0.1358, 0.7444], ["Si", 0.3202, 0.6814, 0.6917], ["Mg", 0.1027, 0.7476, 0.8928], ["Si", 0.0017, 0.943, 0.9256], ["O", 0.9657, 0.5371, 0.8954], ["N", 0.1538, 0.3371, 0.9607], ["O", 0.7098, 0.8472, 0.6232], ["O", 0.8418, 0.1733, 0.6284], ["N", 0.4268, 0.1572, 0.7862], ["Mg", 0.064, 0.4223, 0.6504], ["N", 0.4231, 0.647, 0.8251], ["Mg", 0.8146, 0.7723, 0.8845], ["O", 0.9701, 0.537, 0.7816], ["O", 0.8012, 0.647, 0.9608], ["Si", 0.7901, 0.2267, 0.8276], ["Mg", 0.5227, 0.8527, 0.839], ["O", 0.5092, 0.9951, 0.6267], ["Mg", 0.0855, 0.7859, 0.6791], ["O", 0.768, 0.0876, 0.8465], ["O", 0.5271, 0.513, 0.9635], ["O", 0.8946, 0.5319, 0.7316], ["Mg", 0.7055, 0.7181, 0.7857], ["Mg", 0.5237, 0.3798, 0.7977], ["Mg", 0.6444, 0.1085, 0.8753], ["O", 0.6342, 0.1649, 0.7296], ["O", 0.3955, 0.3186, 0.916], ["O", 0.6479, 0.6382, 0.9161], ["O", 0.6411, 0.7953, 0.7187], ["O", 0.7553, 0.9996, 0.6805], ["O", 0.8025, 0.1297, 0.9606], ["O", 0.9877, 0.5096, 0.6269], ["Mg", 0.6111, 0.9219, 0.939], ["Mg", 0.5034, 0.333, 0.9493], ["O", 0.8615, 0.7027, 0.7687], ["Si", 0.0295, 0.4292, 0.7871], ["O", 0.707, 0.3782, 0.909], ["O", 0.9071, 0.595, 0.6784], ["O", 0.2038, 0.5454, 0.9199], ["O", 0.0012, 0.3153, 0.9135], ["Mg", 0.3406, 0.4632, 0.6522], ["N", 0.3985, 0.0931, 0.8973], ["Si", 0.4751, 0.0662, 0.8088], ["Si", 0.0473, 0.2206, 0.7507], ["O", 0.871, 0.9533, 0.9139], ["O", 0.3152, 0.6888, 0.9655], ["O", 0.5082, 0.0091, 0.9594], ["O", 0.1842, 0.5462, 0.8019], ["O", 0.5336, 0.6868, 0.7672], ["O", 0.1581, 0.8678, 0.629], ["O", 0.4651, 0.9231, 0.8696], ["O", 0.6638, 0.7953, 0.9619], ["Mg", 0.5772, 0.4539, 0.8931], ["O", 0.1795, 0.3702, 0.627], ["O", 0.259, 0.2136, 0.8683], ["O", 0.461, 0.7597, 0.9193], ["Si", 0.0646, 0.8767, 0.8388], ["O", 0.7632, 0.561, 0.8719], ["O", 0.8127, 0.9168, 0.7961], ["O", 0.4359, 0.2418, 0.7188], ["O", 0.302, 0.145, 0.6276], ["Mg", 0.8119, 0.0855, 0.7842], ["Si", 0.0877, 0.4115, 0.9404], ["Mg", 0.1978, 0.0895, 0.7146], ["N", 0.9299, 0.2882, 0.8057], ["O", 0.6763, 0.3434, 0.9623], ["Mg", 0.2065, 0.4432, 0.7171], ["Mg", 0.8493, 0.5086, 0.9387], ["Si", 0.3083, 0.704, 0.9324], ["Si", 0.1572, 0.0096, 0.6423], ["Si", 0.5072, 0.6617, 0.7341], ["O", 0.6654, 0.3946, 0.7028], ["O", 0.699, 0.426, 0.7724], ["O", 0.1948, 0.3983, 0.8497], ["N", 0.4523, 0.3976, 0.6721], ["Mg", 0.4063, 0.934, 0.662], ["N", 0.1268, 0.9503, 0.8077], ["Mg", 0.1924, 0.7589, 0.8268], ["O", 0.6619, 0.3322, 0.6286], ["O", 0.4834, 0.7948, 0.6766], ["Si", 0.323, 0.3578, 0.8506]]}, "structure_after_r2scan": {"lattice_angstrom": [[9.567, 5.524, 0.0], [-9.567, 5.524, 0.0], [0.0, 0.0, 47.692]], "sites_fractional": [["Ga", 0.9958, 0.5013, 0.5895], ["Ga", 0.1666, 0.8422, 0.5905], ["Ga", 0.0006, 0.0049, 0.5885], ["Ga", 0.1626, 0.3381, 0.5909], ["Ga", 0.3322, 0.669, 0.5824], ["Ga", 0.3272, 0.1679, 0.5888], ["Ga", 0.4989, 0.5109, 0.5877], ["Ga", 0.67, 0.8419, 0.5854], ["Ga", 0.4945, 0.0018, 0.5899], ["Ga", 0.6632, 0.3351, 0.59], ["Ga", 0.8275, 0.6691, 0.5868], ["Ga", 0.8325, 0.1731, 0.5899], ["N", 0.1655, 0.6731, 0.5763], ["N", 0.331, 0.0042, 0.5746], ["N", 0.1643, 0.1728, 0.5752], ["N", 0.3301, 0.5016, 0.5741], ["N", 0.4995, 0.8369, 0.5746], ["N", 0.4962, 0.3391, 0.5767], ["N", 0.6648, 0.6719, 0.5729], ["N", 0.8371, 0.0088, 0.5745], ["N", 0.6635, 0.1691, 0.5755], ["N", 0.8291, 0.5025, 0.5751], ["N", 0.9972, 0.8353, 0.5755], ["N", 0.9982, 0.3375, 0.5752], ["Ga", 0.1644, 0.6676, 0.5341], ["Ga", 0.3333, 0.0007, 0.5343], ["Ga", 0.1665, 0.1679, 0.5345], ["Ga", 0.3324, 0.4982, 0.5333], ["Ga", 0.5011, 0.8355, 0.5333], ["Ga", 0.4997, 0.3336, 0.5348], ["Ga", 0.6666, 0.6669, 0.5329], ["Ga", 0.8353, 0.0027, 0.5339], ["Ga", 0.6667, 0.1672, 0.5348], ["Ga", 0.8323, 0.4995, 0.5343], ["Ga", 0.9999, 0.8339, 0.5344], ["Ga", 0.9997, 0.3333, 0.5347], ["N", 0.0, 0.5, 0.5204], ["N", 0.1667, 0.8333, 0.5204], ["N", 0.0, 0.0, 0.5204], ["N", 0.1667, 0.3333, 0.5204], ["N", 0.3333, 0.6667, 0.5204], ["N", 0.3333, 0.1667, 0.5204], ["N", 0.5, 0.5, 0.5204], ["N", 0.6667, 0.8333, 0.5204], ["N", 0.5, 0.0, 0.5204], ["N", 0.6667, 0.3333, 0.5204], ["N", 0.8333, 0.6667, 0.5204], ["N", 0.8333, 0.1667, 0.5204], ["Ga", 0.0, 0.5, 0.4794], ["Ga", 0.1667, 0.8333, 0.4794], ["Ga", 0.0, 0.0, 0.4794], ["Ga", 0.1667, 0.3333, 0.4794], ["Ga", 0.3333, 0.6667, 0.4794], ["Ga", 0.3333, 0.1667, 0.4794], ["Ga", 0.5, 0.5, 0.4794], ["Ga", 0.6667, 0.8333, 0.4794], ["Ga", 0.5, 0.0, 0.4794], ["Ga", 0.6667, 0.3333, 0.4794], ["Ga", 0.8333, 0.6667, 0.4794], ["Ga", 0.8333, 0.1667, 0.4794], ["N", 0.1667, 0.6667, 0.466], ["N", 0.3333, 1.0, 0.466], ["N", 0.1667, 0.1667, 0.466], ["N", 0.3333, 0.5, 0.466], ["N", 0.5, 0.8333, 0.466], ["N", 0.5, 0.3333, 0.466], ["N", 0.6667, 0.6667, 0.466], ["N", 0.8333, 1.0, 0.466], ["N", 0.6667, 0.1667, 0.466], ["N", 0.8333, 0.5, 0.466], ["N", 0.0, 0.8333, 0.466], ["N", 1.0, 0.3333, 0.466], ["Ga", 0.1667, 0.6667, 0.4249], ["Ga", 0.3333, 1.0, 0.4249], ["Ga", 0.1667, 0.1667, 0.4249], ["Ga", 0.3333, 0.5, 0.4249], ["Ga", 0.5, 0.8333, 0.4249], ["Ga", 0.5, 0.3333, 0.4249], ["Ga", 0.6667, 0.6667, 0.4249], ["Ga", 0.8333, 1.0, 0.4249], ["Ga", 0.6667, 0.1667, 0.4249], ["Ga", 0.8333, 0.5, 0.4249], ["Ga", 0.0, 0.8333, 0.4249], ["Ga", 1.0, 0.3333, 0.4249], ["N", 0.0, 0.5, 0.4115], ["N", 0.1667, 0.8333, 0.4115], ["N", 0.0, 0.0, 0.4115], ["N", 0.1667, 0.3333, 0.4115], ["N", 0.3333, 0.6667, 0.4115], ["N", 0.3333, 0.1667, 0.4115], ["N", 0.5, 0.5, 0.4115], ["N", 0.6667, 0.8333, 0.4115], ["N", 0.5, 0.0, 0.4115], ["N", 0.6667, 0.3333, 0.4115], ["N", 0.8333, 0.6667, 0.4115], ["N", 0.8333, 0.1667, 0.4115], ["Ga", 0.0, 0.5, 0.3705], ["Ga", 0.1667, 0.8333, 0.3705], ["Ga", 0.0, 0.0, 0.3705], ["Ga", 0.1667, 0.3333, 0.3705], ["Ga", 0.3333, 0.6667, 0.3705], ["Ga", 0.3333, 0.1667, 0.3705], ["Ga", 0.5, 0.5, 0.3705], ["Ga", 0.6667, 0.8333, 0.3705], ["Ga", 0.5, 0.0, 0.3705], ["Ga", 0.6667, 0.3333, 0.3705], ["Ga", 0.8333, 0.6667, 0.3705], ["Ga", 0.8333, 0.1667, 0.3705], ["N", 0.1667, 0.6667, 0.3571], ["N", 0.3333, 1.0, 0.3571], ["N", 0.1667, 0.1667, 0.3571], ["N", 0.3333, 0.5, 0.3571], ["N", 0.5, 0.8333, 0.3571], ["N", 0.5, 0.3333, 0.3571], ["N", 0.6667, 0.6667, 0.3571], ["N", 0.8333, 1.0, 0.3571], ["N", 0.6667, 0.1667, 0.3571], ["N", 0.8333, 0.5, 0.3571], ["N", 0.0, 0.8333, 0.3571], ["N", 1.0, 0.3333, 0.3571], ["H", 0.3333, 1.0, 0.3357], ["H", 0.1667, 0.1667, 0.3357], ["H", 0.3333, 0.5, 0.3357], ["H", 0.5, 0.8333, 0.3357], ["H", 0.6667, 0.6667, 0.3357], ["H", 0.6667, 0.1667, 0.3357], ["H", 0.8333, 0.5, 0.3357], ["H", 0.0, 0.8333, 0.3357], ["H", 1.0, 0.3333, 0.3357], ["Ga", 0.0007, 0.4904, 0.9985], ["Ga", 0.1676, 0.8259, 0.0064], ["Ga", 0.0049, 0.9962, 0.9972], ["Ga", 0.1653, 0.3329, 0.9987], ["Ga", 0.3361, 0.6653, 0.0009], ["Ga", 0.3377, 0.1619, 0.9998], ["Ga", 0.5012, 0.4963, 0.0014], ["Ga", 0.6701, 0.8276, 0.0009], ["Ga", 0.5046, 0.9974, 0.9977], ["Ga", 0.6715, 0.3305, 0.0007], ["Ga", 0.8315, 0.66, 0.9999], ["Ga", 0.8353, 0.1592, 0.9985], ["N", 0.1636, 0.6576, 0.0142], ["N", 0.3358, 0.9937, 0.0131], ["N", 0.1694, 0.1635, 0.0122], ["N", 0.3358, 0.4988, 0.0135], ["N", 0.5052, 0.833, 0.0131], ["N", 0.5024, 0.3297, 0.0138], ["N", 0.669, 0.662, 0.0146], ["N", 0.8391, 0.9935, 0.0126], ["N", 0.6681, 0.1619, 0.0134], ["N", 0.8394, 0.4992, 0.013], ["N", 0.9999, 0.828, 0.0126], ["N", 0.9975, 0.3274, 0.0138], ["Ga", 0.1655, 0.6633, 0.0552], ["Ga", 0.3358, 0.0011, 0.0547], ["Ga", 0.1667, 0.1666, 0.0534], ["Ga", 0.3333, 0.4993, 0.0543], ["Ga", 0.5011, 0.8342, 0.0541], ["Ga", 0.5006, 0.3331, 0.0545], ["Ga", 0.6668, 0.6662, 0.0549], ["Ga", 0.8346, 0.9999, 0.0537], ["Ga", 0.6672, 0.1659, 0.0539], ["Ga", 0.8346, 0.4999, 0.0541], ["Ga", 0.9981, 0.8332, 0.0545], ["Ga", 0.9992, 0.3322, 0.0541], ["N", 0.0, 0.5, 0.0679], ["N", 0.1667, 0.8333, 0.0679], ["N", 0.0, 0.0, 0.0679], ["N", 0.1667, 0.3333, 0.0679], ["N", 0.3333, 0.6667, 0.0679], ["N", 0.3333, 0.1667, 0.0679], ["N", 0.5, 0.5, 0.0679], ["N", 0.6667, 0.8333, 0.0679], ["N", 0.5, 0.0, 0.0679], ["N", 0.6667, 0.3333, 0.0679], ["N", 0.8333, 0.6667, 0.0679], ["N", 0.8333, 0.1667, 0.0679], ["Ga", 0.0, 0.5, 0.1089], ["Ga", 0.1667, 0.8333, 0.1089], ["Ga", 0.0, 0.0, 0.1089], ["Ga", 0.1667, 0.3333, 0.1089], ["Ga", 0.3333, 0.6667, 0.1089], ["Ga", 0.3333, 0.1667, 0.1089], ["Ga", 0.5, 0.5, 0.1089], ["Ga", 0.6667, 0.8333, 0.1089], ["Ga", 0.5, 0.0, 0.1089], ["Ga", 0.6667, 0.3333, 0.1089], ["Ga", 0.8333, 0.6667, 0.1089], ["Ga", 0.8333, 0.1667, 0.1089], ["N", 0.1667, 0.6667, 0.1223], ["N", 0.3333, 1.0, 0.1223], ["N", 0.1667, 0.1667, 0.1223], ["N", 0.3333, 0.5, 0.1223], ["N", 0.5, 0.8333, 0.1223], ["N", 0.5, 0.3333, 0.1223], ["N", 0.6667, 0.6667, 0.1223], ["N", 0.8333, 1.0, 0.1223], ["N", 0.6667, 0.1667, 0.1223], ["N", 0.8333, 0.5, 0.1223], ["N", 0.0, 0.8333, 0.1223], ["N", 1.0, 0.3333, 0.1223], ["Ga", 0.1667, 0.6667, 0.1634], ["Ga", 0.3333, 1.0, 0.1634], ["Ga", 0.1667, 0.1667, 0.1634], ["Ga", 0.3333, 0.5, 0.1634], ["Ga", 0.5, 0.8333, 0.1634], ["Ga", 0.5, 0.3333, 0.1634], ["Ga", 0.6667, 0.6667, 0.1634], ["Ga", 0.8333, 1.0, 0.1634], ["Ga", 0.6667, 0.1667, 0.1634], ["Ga", 0.8333, 0.5, 0.1634], ["Ga", 0.0, 0.8333, 0.1634], ["Ga", 1.0, 0.3333, 0.1634], ["N", 0.0, 0.5, 0.1768], ["N", 0.1667, 0.8333, 0.1768], ["N", 0.0, 0.0, 0.1768], ["N", 0.1667, 0.3333, 0.1768], ["N", 0.3333, 0.6667, 0.1768], ["N", 0.3333, 0.1667, 0.1768], ["N", 0.5, 0.5, 0.1768], ["N", 0.6667, 0.8333, 0.1768], ["N", 0.5, 0.0, 0.1768], ["N", 0.6667, 0.3333, 0.1768], ["N", 0.8333, 0.6667, 0.1768], ["N", 0.8333, 0.1667, 0.1768], ["Ga", 0.0, 0.5, 0.2178], ["Ga", 0.1667, 0.8333, 0.2178], ["Ga", 0.0, 0.0, 0.2178], ["Ga", 0.1667, 0.3333, 0.2178], ["Ga", 0.3333, 0.6667, 0.2178], ["Ga", 0.3333, 0.1667, 0.2178], ["Ga", 0.5, 0.5, 0.2178], ["Ga", 0.6667, 0.8333, 0.2178], ["Ga", 0.5, 0.0, 0.2178], ["Ga", 0.6667, 0.3333, 0.2178], ["Ga", 0.8333, 0.6667, 0.2178], ["Ga", 0.8333, 0.1667, 0.2178], ["N", 0.1667, 0.6667, 0.2312], ["N", 0.3333, 1.0, 0.2312], ["N", 0.1667, 0.1667, 0.2312], ["N", 0.3333, 0.5, 0.2312], ["N", 0.5, 0.8333, 0.2312], ["N", 0.5, 0.3333, 0.2312], ["N", 0.6667, 0.6667, 0.2312], ["N", 0.8333, 1.0, 0.2312], ["N", 0.6667, 0.1667, 0.2312], ["N", 0.8333, 0.5, 0.2312], ["N", 0.0, 0.8333, 0.2312], ["N", 1.0, 0.3333, 0.2312], ["H", 0.3333, 1.0, 0.2526], ["H", 0.1667, 0.1667, 0.2526], ["H", 0.3333, 0.5, 0.2526], ["H", 0.5, 0.8333, 0.2526], ["H", 0.6667, 0.6667, 0.2526], ["H", 0.6667, 0.1667, 0.2526], ["H", 0.8333, 0.5, 0.2526], ["H", 0.0, 0.8333, 0.2526], ["H", 1.0, 0.3333, 0.2526], ["Mg", 0.8795, 0.1236, 0.9221], ["O", 0.993, 0.7067, 0.8346], ["O", 0.5082, 0.5802, 0.6248], ["Si", 0.5531, 0.6234, 0.8391], ["O", 0.684, 0.7323, 0.6697], ["O", 0.0395, 0.9853, 0.9595], ["O", 0.9838, 0.7967, 0.913], ["Si", 0.5498, 0.2049, 0.7063], ["Mg", 0.0766, 0.4519, 0.8817], ["Si", 0.3045, 0.1752, 0.8958], ["O", 0.1855, 0.6233, 0.8567], ["Si", 0.802, 0.4404, 0.8811], ["O", 0.2597, 0.7972, 0.6907], ["Mg", 0.2254, 0.2187, 0.9454], ["N", 0.6329, 0.573, 0.8156], ["N", 0.7844, 0.3224, 0.8569], ["O", 0.6929, 0.0793, 0.9127], ["Mg", 0.5152, 0.68, 0.8899], ["Mg", 0.7835, 0.149, 0.711], ["Mg", 0.8247, 0.5149, 0.6432], ["Si", 0.6377, 0.8323, 0.6871], ["O", 0.155, 0.0818, 0.9142], ["O", 0.3576, 0.1631, 0.9614], ["O", 0.8645, 0.3391, 0.6927], ["Mg", 0.2336, 0.1524, 0.7996], ["Mg", 0.9882, 0.919, 0.7743], ["N", 0.6532, 0.1451, 0.8021], ["O", 0.1427, 0.9401, 0.739], ["O", 0.1395, 0.2517, 0.7224], ["O", 0.243, 0.8037, 0.9232], ["O", 0.0178, 0.0121, 0.6281], ["Mg", 0.4718, 0.2625, 0.6512], ["Mg", 0.2596, 0.9532, 0.7727], ["Mg", 0.3882, 0.717, 0.7857], ["Si", 0.8398, 0.467, 0.7019], ["Si", 0.3699, 0.0006, 0.8661], ["O", 0.0838, 0.3861, 0.7597], ["O", 0.3386, 0.3317, 0.8178], ["N", 0.2244, 0.5316, 0.679], ["Si", 0.8467, 0.5516, 0.7636], ["O", 0.5109, 0.5175, 0.7282], ["O", 0.7768, 0.6472, 0.6256], ["N", 0.5211, 0.1355, 0.6753], ["Mg", 0.802, 0.5772, 0.8303], ["Si", 0.6645, 0.6926, 0.6368], ["N", 0.3505, 0.6547, 0.7279], ["Mg", 0.6542, 0.1503, 0.6445], ["Si", 0.2514, 0.5582, 0.835], ["Mg", 0.6129, 0.2281, 0.7666], ["O", 0.9988, 0.4756, 0.9586], ["O", 0.9568, 0.9108, 0.8552], ["Si", 0.6628, 0.6521, 0.9492], ["N", 0.3815, 0.8875, 0.802], ["Mg", 0.8197, 0.9405, 0.8364], ["Si", 0.5059, 0.4096, 0.7045], ["Mg", 0.6853, 0.186, 0.9436], ["Mg", 0.8523, 0.0168, 0.645], ["O", 0.0867, 0.1413, 0.7733], ["Mg", 0.3611, 0.0008, 0.9342], ["N", 0.4581, 0.4963, 0.8654], ["N", 0.1708, 0.006, 0.677], ["O", 0.4536, 0.1128, 0.8403], ["N", 0.6535, 0.7759, 0.8581], ["N", 0.2002, 0.8961, 0.86], ["O", 0.8777, 0.1379, 0.745], ["Si", 0.321, 0.6908, 0.6938], ["Mg", 0.1038, 0.7433, 0.8898], ["Si", 0.007, 0.9413, 0.9257], ["O", 0.9561, 0.5309, 0.897], ["N", 0.1577, 0.339, 0.9605], ["O", 0.7084, 0.8458, 0.6233], ["O", 0.8254, 0.1614, 0.6282], ["N", 0.42, 0.1579, 0.7848], ["Mg", 0.066, 0.4376, 0.6521], ["N", 0.4194, 0.6522, 0.8259], ["Mg", 0.8184, 0.7787, 0.8837], ["O", 0.9547, 0.525, 0.7832], ["O", 0.8044, 0.6483, 0.9604], ["Si", 0.7841, 0.2224, 0.8278], ["Mg", 0.5316, 0.8638, 0.8386], ["O", 0.4883, 0.9897, 0.6271], ["Mg", 0.1108, 0.833, 0.7024], ["O", 0.751, 0.0737, 0.8447], ["O", 0.5324, 0.5063, 0.9626], ["O", 0.8984, 0.5342, 0.7324], ["Mg", 0.7038, 0.7189, 0.7853], ["Mg", 0.5182, 0.3832, 0.7966], ["Mg", 0.6485, 0.1085, 0.8761], ["O", 0.6242, 0.1588, 0.7296], ["O", 0.3877, 0.3181, 0.9154], ["O", 0.6481, 0.6396, 0.9156], ["O", 0.6382, 0.7931, 0.7197], ["O", 0.7508, 0.9968, 0.6814], ["O", 0.8102, 0.1276, 0.9614], ["O", 0.9785, 0.5057, 0.6268], ["Mg", 0.6145, 0.9175, 0.9382], ["Mg", 0.5227, 0.3323, 0.9443], ["O", 0.8611, 0.7028, 0.7684], ["Si", 0.0244, 0.4262, 0.7892], ["O", 0.695, 0.3824, 0.9098], ["O", 0.8959, 0.591, 0.6798], ["O", 0.2035, 0.547, 0.9202], ["O", 0.0031, 0.3148, 0.914], ["Mg", 0.3378, 0.4703, 0.6543], ["N", 0.4027, 0.1001, 0.8962], ["Si", 0.4718, 0.0691, 0.8075], ["Si", 0.0459, 0.2212, 0.7508], ["O", 0.873, 0.9499, 0.9152], ["O", 0.3111, 0.6989, 0.9655], ["O", 0.5121, 0.0083, 0.9591], ["O", 0.1748, 0.5507, 0.804], ["O", 0.5318, 0.6887, 0.7683], ["O", 0.1698, 0.8798, 0.6281], ["O", 0.467, 0.9282, 0.8694], ["O", 0.6614, 0.79, 0.9621], ["Mg", 0.5748, 0.4593, 0.8915], ["O", 0.1779, 0.3807, 0.6276], ["O", 0.2547, 0.2142, 0.8672], ["O", 0.461, 0.7579, 0.9197], ["Si", 0.0668, 0.881, 0.838], ["O", 0.7605, 0.5574, 0.8709], ["O", 0.812, 0.9189, 0.7949], ["O", 0.429, 0.2434, 0.719], ["O", 0.3003, 0.1526, 0.6275], ["Mg", 0.801, 0.0845, 0.7841], ["Si", 0.0906, 0.4137, 0.9404], ["Mg", 0.211, 0.1146, 0.7142], ["N", 0.9293, 0.2825, 0.8074], ["O", 0.6865, 0.3421, 0.9625], ["Mg", 0.1967, 0.4517, 0.7187], ["Mg", 0.8576, 0.5148, 0.9371], ["Si", 0.3076, 0.7066, 0.9319], ["Si", 0.1582, 0.0117, 0.6428], ["Si", 0.5023, 0.662, 0.7354], ["O", 0.6602, 0.3922, 0.7049], ["O", 0.6893, 0.4276, 0.7705], ["O", 0.1914, 0.403, 0.8505], ["N", 0.4571, 0.4086, 0.6727], ["Mg", 0.3608, 0.9451, 0.6615], ["N", 0.1246, 0.9443, 0.8057], ["Mg", 0.1938, 0.7648, 0.8253], ["O", 0.6572, 0.3305, 0.6288], ["O", 0.4796, 0.7883, 0.6777], ["Si", 0.3183, 0.3607, 0.85]]}, "definitions": "The barrier for holes is the channel's valence edge less the insulator's, and that for electrons is the insulator's conduction edge less the channel's. By our own rule, the glass's valence edge passes over one filled level for every 20 anions, which in oxides usually puts it 0.2 to 0.7 eV under the highest, and with nitrogen can put it further. Its conduction edge passes over up to as many empty levels that are spread over fewer than ten atoms.", "run_times": ["r²SCAN and HSE06 on the channel's crystal (4 atoms): 11 s on 16 vCPUs (Intel Xeon).", "melt, quench and vibrations of the glass with PET-MAD, 6 runs (125 atoms): 2,626 to 3,524 s each on 4 vCPUs (AMD EPYC).", "r²SCAN relaxation of the glass in the DFT code, 6 runs (125 atoms): 134 to 455 s each on 16 vCPUs (AMD EPYC, Intel Xeon).", "levels of the glass in the DFT code, once with HSE06 and twice with dielectric-dependent PBE0, 6 runs (125 atoms): 234 to 472 s each on 16 vCPUs (AMD EPYC, Intel Xeon).", "melt and quench of the insulator on the channel with PET-MAD, 10 runs (312 atoms): 884 to 1,759 s each on 16 vCPUs (AMD EPYC, Intel Xeon).", "r²SCAN relaxation of the stack in the DFT code, 10 runs (402 atoms): 502 to 1,183 s each on 16 vCPUs (AMD EPYC, Intel Xeon)."]}